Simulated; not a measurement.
{"series": "Scattering at VSi2(0001), with adsorbed oxygen", "what_changes": "its amount", "about": "These values are gathered from the members' own records, and the series may have further members that aren't given here. A pair of members is compared in the methods that have both. The methods disagree on it if two put it in opposite orders, each by more than any stated margin, and it's otherwise too close to tell if one is within that margin. Signs are counted likewise. A percentage is null where the mean size is within the margin. Agreement between methods doesn't show that they're right.", "quantities": [{"quantity": "drift_lost", "methods_and_checks": ["Plane-wave PAW DFT in the DFT code gave the probabilities with which the face reflects each Bloch state at the Fermi level of a half-infinite crystal into each other one. Boltzmann's equation then gave what that costs a current along the face, with the crystal's own band velocities and one mean free path for all states. Nothing is fitted. Structures were relaxed in r²SCAN (with rVV10 under a sheet), in cells about 1 nm wide, but for steps and ordered layers. A learned potential first relaxed any defects and roughness, and annealed or melted any cover that was laid at random, which may have ordered. All methods share those structures. Faces and their endings were chosen by their geometry, and not by their energies. drift_lost is 0 for a face that keeps every electron's velocity along it, and 1 for a diffuse one, and it passes 1 where electrons are turned back. One minus it is the specularity that gives a thick film the same resistivity under Fuchs' boundary condition on this crystal's own Fermi surface. That isn't the one that the free-electron formula would fit, nor the share that keeps its wavevector. The added resistivity times the thickness is for one such face on a film that is much thicker than the mean free path, and doesn't depend on that path. Both are means over the current's directions in the face, unless one is named. A point defect's cross-section is the rise in drift_lost over the flat bare face's, times the area for each defect. The atoms are frozen. Left out are roughness on scales beyond the cell, any conduction by surface states or by a covering layer itself, collisions while an electron lingers at the face, and a thin film's own quantised bands. This method missed its lab check. The main method differed from 14 measured rises in resistivity of thin single-crystal films, of 6 elemental metals, by a factor of 1.8 on average (all too low), with a guessed roughness or cover and the other face diffuse. In the one magnet it was over fourfold too low. It differed from 12 measured effects of covering or roughening a face by a factor of 2.0 on average, and on differences between one metal's covers did hardly better than predicting none. Nearly all of those measurements are from one laboratory. No compound has a firm check. Earlier calculations of scattering at faces missed too. For adsorbates in eight small cells, a cutoff of 570 eV, a thicker slab and a denser self-consistent mesh each moved drift_lost by at most 1.5%, four times the summed k-points by at most 3% (but one bare face's by 7%), and a deeper and finer relaxation by at most 6%. Cells 1.5 times as wide moved it by at most 3% for four rough faces and by +13% for an oxidised one, and raised four lone adsorbates' cross-sections by 0 to 23%. A smearing of 0.2 eV can itself change a face's reflections. Quantum wave packets, in tight-binding models fitted to DFT, were run on wide unrelaxed films 4 to 10 nm thick, with a lifetime of 15 fs. Their rise over the bulk's resistivity was the following multiple of this model's for the same finite film: 1.07 to 1.4 for rough Cu(111) and Cu(100), 1.4 to 1.6 for rough Rh(111), 1.6 to 2.4 for rough Mo(100), 0.8 to 0.9 for flat Cu(111), 1.2 to 1.3 for flat Rh(111), and 1.6 to 1.9 for flat Mo(100). On flat Cu(100) they gave a rise of 2 to 4%, where this model gives under 0.5%."]}]}